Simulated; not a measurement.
{"formula": "SnO2", "space_group": "I4_1/amd", "property": "band gap under pressure", "method": {"name": "r²SCAN, from cells of slightly less and more volume with the shape and atoms relaxed, at 0 K", "program": "dft", "known_error": "In our tests of r²SCAN on nine mostly stiff crystals without moments, the gap's dE/d ln V was on average 1.0 eV from the measured one and its dE/dP 7 meV per GPa, though a soft crystal's error per GPa can be many times that."}, "notes": ["The slopes leave out spin–orbit coupling, which can change them.", "The remaining notes are on the crystal's structure and ground state.", "The gap of an oxide of Zn, Cd, In or tetravalent Sn in r²SCAN is often half the real one."], "values": {"gap_slope_with_pressure_meV_per_GPa": 55.3, "gap_slope_with_log_volume_eV": -9.1, "least_direct_gap_slope_with_log_volume_eV": -11.2, "hydrostatic_bulk_modulus_GPa": 165}, "measured": ["Measured on SnO2 (P42/mnm): bulk modulus 212.3 GPa (adiabatic).", "Measured on SnO2 (rutile, P42/mnm): bulk modulus 212.3 GPa.", "Measured on SnO2 (P42/mnm): bulk modulus 205 GPa."], "structure": {"origin_choice": 2, "cell": {"a": 3.999, "c": 10.202}, "sites": [["Sn", "4a", 0, 0.75, 0.125], ["O", "8e", 0, 0.25, 0.0787]], "relaxed_in": "r²SCAN", "starting_structure": "a calculated one from the Alexandria database"}, "ground_state": {"method": "r²SCAN", "program": "dft", "energy_above_hull_meV_per_atom": 86, "band_gap_eV": 2.33, "band_gap_with_spin_orbit_eV": 2.33, "magnetic_order": "none"}, "notes_on_the_results": {"notes": ["With 2% less and more volume (steps of 0.02 in ln V), and the shape and atoms relaxed, the pressure changes by +3.42 and −3.16 GPa, which is a bulk modulus of 165 GPa. Each 1% of volume changes a by 0.27% and c by 0.46%.", "The r²SCAN gap changes by +182 meV when squeezed and by −182 meV when stretched, so dE/d ln V is −9.10 eV and dE/dP is 55.3 meV per GPa.", "The least direct gap changes by +226 meV when squeezed and by −223 meV when stretched, so its dE/d ln V is −11.23 eV and its dE/dP is 68.3 meV per GPa.", "The remaining notes are on the crystal's structure and ground state.", "The crystal lies 86 meV per atom above another structure of this formula, one from the Materials Project in space group P4_2/mnm."]}, "run_times": {"this_property": ["r²SCAN relaxation in a fixed cell, 7 runs (6 atoms, 512 k-points): from 6 s (1 step) to 17 s (3 steps) on 4 vCPUs, summing to 83 s.", "r²SCAN single point with band energies, 3 runs (6 atoms, 128 k-points, bands at 39 k-points): 8 to 12 s each on 4 vCPUs (Intel Xeon), summing to 31 s.", "Together these used 7.6 vCPU-minutes."]}}